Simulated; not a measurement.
{"formula": "MgSeO3", "space_group": "Pnma", "property": "point defect", "of": {"defect": "Cu on Mg's site"}, "method": {"name": "HSE06 supercell at one k-point, with the atoms held where r²SCAN left them after a search in PBEsol, and corrected for its size", "program": "VASP 6.6.1, with our DFT code for the band gap and the permittivities, and pydefect 0.10.1 for the correction", "known_error": "Twelve levels of V to Ni in five semiconductors, none an oxide or halide, lay 0.2 eV too near the valence band on average and up to 0.75."}, "notes": ["Charges from +1 to −3 were calculated, in a supercell of 80 atoms whose images lie 10.0 Å apart. There, at one mean-value k-point, away from Γ, VASP relaxed 17 defect structures with PBEsol, and then, with r²SCAN, the best at each charge that the defect held. A relaxation stops, often at its first step in the second functional, once it is predicted to gain under 4 meV more in the first or 8 meV in the second, and that gain is counted. One that runs out of steps may have up to 50 meV left. The size correction (after Kumagai and Oba) uses a static permittivity of 7.2 to 10.6 by axis.", "Where Cu has a partly filled d or f shell, its levels are less sure, since its structures and spins come from semilocal functionals, and a hybrid too can misplace such a shell.", "Only the nearest neighbours are listed, so longer bonds may be left out.", "The remaining notes are on the crystal's structure and ground state.", "A real form can lie above another if it is made at high pressure or temperature. DFT can also misrank two forms, as r²SCAN puts rutile above anatase, and hcp Co above bcc.", "The gap in r²SCAN is typically 20 to 30% too narrow, by our tests."], "caution": "Some of these results are doubtful; see the notes after them.", "values": {"host_band_gap_eV": 5.61, "stable_charges": [0, -1], "transition_levels": [{"charges": "0/-1", "above_valence_band_eV": 2.84, "below_conduction_band_eV": 2.78}]}, "structure": {"cell": {"a": 5.933, "b": 7.663, "c": 5.004}, "sites": [["Mg", "4a", 0, 0, 0], ["Se", "4c", 0.0224, 0.25, 0.4819], ["O", "4c", 0.0691, 0.25, 0.8208], ["O", "8d", 0.1825, 0.0787, 0.3619]], "relaxed_in": "r²SCAN", "starting_structure": "a calculated one from the Materials Project"}, "ground_state": {"method": "r²SCAN", "program": "our DFT code", "energy_above_hull_meV_per_atom": 37, "magnetic_order": "none"}, "notes_on_the_results": {"notes": ["VASP then ran HSE06 on three of the defect's structures and on the perfect cell, with the atoms held. Those are the states that were stable in r²SCAN or might become so, with any other spin that lay lowest in PBEsol but that neither of the two could hold, and the hybrid hasn't tested any other charge. The valence-band top is the perfect cell's highest level, moved by r²SCAN's step from its k-point to the true top, and the gap of 5.6 eV is HSE06's by our DFT code.", "As the Fermi level rises through the gap, the defect's charge goes from 0 to −1. (0/−1) lies 2.84 eV above the valence-band top and 2.78 eV below the conduction-band bottom. No positive state was found to be stable in the gap (though the crossing (+1/0) lies only 0.13 eV inside the valence band).", "Counting from the valence-band top, the study from r²SCAN's energies, in the same gap, has (+1/0) at 0.57 eV; (0/−1) at 2.76 eV.", "At a charge of −1, it has 6 O at 2.16 to 2.42 Å, where Mg had 6 O at 2.09 to 2.19 Å. At a charge of 0, with one unpaired electron and 78% of the atoms' spin on one Cu, it has 6 O at 2.00 to 2.35 Å, where Mg had 6 O at 2.09 to 2.19 Å.", "HSE06 often makes so wide a gap too narrow, by a few tenths of an eV or, in the widest, by over 2 eV, so levels may lie further from one edge or both than is given, and one just inside the true gap may be missed.", "The remaining notes are on the crystal's structure and ground state.", "The crystal lies 37 meV per atom above another structure of this formula, one built by analogy with a form of NiSeO₃, in space group C2/c."]}, "run_times": {"this_property": ["Our DFT code, r²SCAN single point (20 atoms, 54 k-points): 10 s on 4 vCPUs (AMD EPYC).", "Our DFT code, HSE06 single point with band energies (20 atoms, 24 k-points, bands at 2 k-points): 53 s on 16 vCPUs (AMD EPYC).", "Our DFT code, r²SCAN single point with band energies (20 atoms, 96 k-points, bands at 4 k-points): 14 s on 4 vCPUs (AMD EPYC).", "Our DFT code, r²SCAN DFPT Γ-point phonons, permittivity and Born charges with their ground state (20 atoms, 54 k-points, further k-points of its own for the field's response): 34 s on 16 vCPUs (AMD EPYC).", "pydefect, finite-size charge corrections, 19 runs: 2 to 3 s each on 4 vCPUs, summing to 39 s.", "Its runs, timed or not, include those on the perfect crystal, and the semilocal search for the defect's structures."]}}